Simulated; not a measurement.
{"formula": "CrF4", "space_group": "I4_1md", "property": "band gap", "method": {"name": "HSE06, without phonons or spin–orbit coupling", "program": "dft", "known_error": "In our tests on 44 magnetic insulators of 3d metals, HSE06 missed the measured gap, mostly an edge of absorption, by 0.7 eV on average, and was usually too wide."}, "notes": ["Excitations within a partly filled d shell can absorb light far below this gap.", "Coordinates of k are in the reciprocal axes of the conventional cell.", "The remaining notes are on the crystal's structure and ground state.", "r²SCAN+U can choose the wrong magnetic order, or give one to a crystal that really has none."], "caution": "The crystal's structure or ground state is in some doubt; see the notes after the results.", "structure": {"cell": {"a": 6.328, "c": 5.967}, "sites": [["Cr", "4a", 0, 0, 0], ["F", "8b", 0, 0.1975, 0.2465], ["F", "8b", 0, 0.2071, 0.8168]], "relaxed_in": "r²SCAN+U (U = 1 eV on Cr)", "starting_structure": "a calculated one from the Open Quantum Materials Database"}, "values": {"band_gap_eV": 3.27, "gap_type": "indirect, but nearly direct", "valence_top_at": "zone-boundary point k = (1, 0, 0)", "conduction_bottom_at": "Γ", "least_direct_gap_eV": 3.29, "least_direct_gap_at": "zone-boundary point k = (1, 0, 0)", "sizes_of_the_largest_moments_within_atomic_spheres_μB": {"Cr": 1.57}}, "ground_state": {"method": "r²SCAN+U", "program": "dft", "energy_above_hull_meV_per_atom": 12, "band_gap_eV": 1.29, "magnetic_order": "antiferromagnetic"}, "notes_on_the_results": {"notes": ["The remaining notes are on the crystal's structure and ground state.", "The crystal's relaxation began in space group Fdd2 with 10 atoms in the primitive cell, and ended within 0.03 Å of the higher symmetry of space group I4_1md.", "The crystal lies 12 meV per atom above another structure of this formula, a measured one (COD 1535142) in space group C2/c."]}, "run_times": {"this_property": ["HSE06 single point (10 atoms, 4×4×4 k-mesh, spin-polarised): 21 s on 16 vCPUs (Intel Xeon)."]}}